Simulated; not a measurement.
{"formula": "DyTmGeI2", "space_group": "R3m", "property": "relaxed structure and formation energy", "method": {"name": "r²SCAN+rVV10", "program": "our DFT code", "known_error": "On layered crystals in our tests, it missed measured formation enthalpies by 0.08 eV per atom and volumes by 1.9% on average. Its competing phases and elements may have used any of our builds. Put on one zero, their energies agreed within 0.13 meV per atom in nine of ten, but about one magnetic run in fifty ended in another state."}, "notes": ["A learned potential took the relaxation's first steps, and DFT finished it. No distortion of lower symmetry was looked for, except any that an order of spins or orbitals brings, so the crystal may be unstable against one.", "The values with spin–orbit coupling rest on a further run, with no atom moved. All the others leave it out. In our tests on six compounds, our DFT code and VASP differed by 0.01 eV per atom on average in the coupling's effect on the formation energy.", "The hull is built from a list of measured and predicted phases of these elements, in the same method. Most of those were relaxed by a learned potential and then loosely by DFT, which in a few left the potential's cell as it was.", "A label such as I1 counts that element's sites, in the structure's order.", "Our list of phases has no other structure of this formula, so none was compared.", "Dy and Tm are calculated as trivalent, with their 4f electrons held in the core, so those moments and levels are left out. Their PAW files are pslibrary's, regenerated with an added f projector that was set by agreement with VASP.", "With spin–orbit coupling a gap in r²SCAN+rVV10 is usually too narrow, so it needn't be nearer the real one than the gap without.", "Its values with spin–orbit coupling are our DFT code's without it, plus the changes that VASP finds in r²SCAN, since our DFT code can't add it with our PAW files that hold 4f electrons in the core."], "caution": "Some of these results are doubtful; see the notes after them.", "values": {"formation_energy_eV_per_atom": -1.421, "energy_above_hull_meV_per_atom": 1, "band_gap_eV": 0.33, "gap_is_direct": false, "least_direct_gap_eV": 0.74, "density_g_per_cm3": 6.92, "volume_Å3_per_atom": 31.59, "magnetic_order_without_4f_moments": "none", "formation_energy_with_spin_orbit_eV_per_atom": -1.406, "band_gap_with_spin_orbit_eV": 0.21, "least_direct_gap_with_spin_orbit_eV": 0.72, "dimensions_of_bonding": 2, "is_polar": true, "nearest_neighbours_Å": {"Tm–Ge": 2.84, "Dy–Ge": 2.87, "Tm–I": 3.11, "Dy–I": 3.14}, "neighbours": {"Dy": "3 Ge at 2.87 Å and 3 I at 3.14 Å", "Tm": "3 Ge at 2.84 Å and 3 I at 3.11 Å", "Ge": "3 Tm at 2.84 Å and 3 Dy at 2.87 Å", "I1": "3 Dy at 3.14 Å", "I2": "3 Tm at 3.11 Å"}, "shortest_distances_of_other_pairs_Å": {"Dy–Tm": 3.89}, "lowest_mixture_of_other_formulas": [{"formula": "Dy2GeI2", "space_group": "R-3m", "share_of_atoms": 0.5, "formation_energy_eV_per_atom": -1.44, "structure_is_by_analogy": true}, {"formula": "Tm2GeI2", "space_group": "R-3m", "share_of_atoms": 0.5, "formation_energy_eV_per_atom": -1.404, "structure_is_by_analogy": true}], "energy_above_that_mixture_meV_per_atom": 1}, "structure": {"cell": {"a": 4.173, "c": 31.42}, "sites": [["Dy", "3a", 0, 0, 0], ["Tm", "3a", 0, 0, 0.2361], ["Ge", "3a", 0, 0, 0.6173], ["I", "3a", 0, 0, 0.3972], ["I", "3a", 0, 0, 0.8402]], "relaxed_in": "r²SCAN+rVV10", "before_relaxation": {"source": "a calculated one from the Open Quantum Materials Database", "space_group": "P1", "cell": {"a": 4.213, "b": 4.213, "c": 11.704, "alpha": 91.55, "beta": 98.12, "gamma": 120}, "sites": [["Dy", "1a", 0, 0, 0], ["Tm", "1a", 0.4863, 0.7633, 0.2671], ["Ge", "1a", 0.7436, 0.3819, 0.1344], ["I", "1a", 0.2334, 0.6036, 0.8256], ["I", "1a", 0.2524, 0.1595, 0.4407]]}}, "notes_on_the_results": {"notes": ["With a gap as narrow as this crystal's, r²SCAN+rVV10 can put the wrong valley lowest, as it does in Ge.", "The crystal's relaxation began in space group P1 with 5 atoms in the primitive cell, and ended within 0.03 Å of the higher symmetry of space group R3m.", "Through its 3 I, Dy shares corners with 6 Dy (Dy–I–Dy 83°). Through its 3 I, Tm shares corners with 6 Tm (Tm–I–Tm 84°). That count leaves out Ge.", "The strongest bonds, judged by their lengths, form layers, and the shortest contact between those is I–I at 4.20 Å.", "The formation energy is relative to hcp Dy (taken without spin, though weak 5d moments would lower that metal by about 20 meV per atom in r²SCAN with 4f frozen), hcp Tm (taken without spin, though weak 5d moments would lower that metal by about 25 meV per atom in r²SCAN with 4f frozen), diamond Ge and solid I₂.", "Holding 4f in the core leaves false steps in formation energy from one lanthanide to the next. The energy above the hull mostly cancels these steps. A frozen 4f shell overstates the lanthanides' contraction. In our r²SCAN tests against measured cells, insulators' volumes were typically 2% too large with Pr or Nd and 1 to 2% too small with Dy to Tm, against 0.5% too large with Y, La or Lu. Tm's empty 4f level may really lie below the conduction band, and narrow the gap. Tm is really divalent in salts such as its diiodide, but is held trivalent here. So this crystal may really lie above a mixture that holds Tm²⁺. Dy is really divalent in salts such as its diiodide, but is held trivalent here. So this crystal may really lie above a mixture that holds Dy²⁺.", "No moments survive from a start with parallel spins.", "The band gap is indirect, from Γ to the zone-boundary point k = (0.5, 0, 0.5). The least direct gap lies at the zone-boundary point k = (0.5, 0, 0.5). Here k is in the reciprocal axes of the conventional cell.", "In VASP's r²SCAN, the gap with spin–orbit coupling is 0.25 eV, against 0.36 eV without it. Its band edges weren't searched for again with spin–orbit coupling, so its gap with that may be too wide.", "In r²SCAN+rVV10, a gap as narrow as this crystal's is often half the real one, or less."]}, "run_times": {"relaxation_and_ground_state": ["The learned potential PET-OMat, first guess at the structure, which DFT may not use (5 atoms): 7 s on 4 vCPUs (AMD EPYC).", "Our DFT code, r²SCAN+rVV10 single point, 3 runs (5 atoms): from 9 s (72 k-points, light settings) to 25 s (60 k-points, spin-polarised) on 4 vCPUs (Intel Xeon), summing to 51 s.", "Our DFT code, r²SCAN+rVV10 single point (5 atoms, 320 k-points): 12 s on 16 vCPUs (Intel Xeon).", "Our DFT code, r²SCAN+rVV10 relaxation, 3 runs (5 atoms): from 9 s (140 k-points, 5 steps) to 22 s (252 k-points, 5 steps) on 16 vCPUs, summing to 42 s.", "Our DFT code, r²SCAN+rVV10 single point with band energies, 2 runs (5 atoms, 192 k-points): 10 s (bands at 440 k-points) and 14 s (bands at 82 k-points) on 16 vCPUs.", "Our DFT code, r²SCAN+rVV10 single point with band energies, 3 runs (5 atoms, 192 k-points, bands at 15 k-points): 27 to 28 s each on 4 vCPUs (Intel Xeon), summing to 83 s."]}}